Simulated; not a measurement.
{"formula": "Ce2ONTe", "space_group": "I-4m2", "property": "magnetic ground state among collinear orders", "method": {"name": "r²SCAN", "program": "dft", "known_error": "On compounds of Ce, Yb and the actinides in our tests, it told rightly whether a magnet has a net moment or is an antiferromagnet in 29 of 41, and gave moments to 30 of 43 that have no magnetic order. Its competing phases and elements may have used any of our builds. Put on one zero, their energies agreed within 0.13 meV per atom in nine of ten, but about one magnetic run in fifty ended in another state."}, "notes": ["The moments are spins alone, and a site's is that within a sphere whose radius is about 0.4 of its atom's shortest bond.", "The values with spin–orbit coupling rest on a further run, with no atom moved and the spins started along c. All the others leave it out.", "r²SCAN leaves the 4f electron of trivalent Ce at the Fermi level, which can make an insulator a metal. A partly filled 4f shell has several states in r²SCAN, and a calculation can end in one that is up to 0.1 eV per atom above the lowest.", "r²SCAN can give a metal moments that are too large, or that the real one lacks, and can choose the wrong order.", "The moment on Ce is the spin alone, without the orbital moment, which opposes the spin and is usually larger."], "caution": "Some of these results are doubtful; see the notes after them.", "structure": {"cell": {"a": 4.031, "c": 12.844}, "sites": [["Ce", "4e", 0, 0, 0.3385], ["O", "2c", 0, 0.5, 0.25], ["N", "2d", 0, 0.5, 0.75], ["Te", "2a", 0, 0, 0]], "relaxed_in": "r²SCAN", "starting_structure": "a calculated one from the Alexandria database"}, "values": {"magnetic_order": "antiferromagnetic", "kind_of_order_is_decided_in_this_method": true, "net_moment_μB_per_formula_unit": 0.0, "site_moments_μB": {"Ce": [0.51, -0.51], "N": [0.06, -0.06, 0.0]}, "with_spin_orbit": {"sizes_of_spin_moments_μB": {"Ce": 0.49}}, "without_it_on_the_same_k_points": {"sizes_of_spin_moments_μB": {"Ce": 0.51}}, "list_of_orders": [{"order": "the ground state's order (spins opposed in 1/4 of the Ce–Ce pairs at 3.63 Å, half at 4.05 Å and half at 7.09 Å)", "energy_meV_per_magnetic_atom": -30}, {"order": "spins opposed in half of the Ce–Ce pairs at 3.63 Å, half at 4.05 Å and all at 7.09 Å", "energy_meV_per_magnetic_atom": -26}, {"order": "spins opposed in half of the Ce–Ce pairs at 3.63 Å, half at 4.05 Å and half at 7.09 Å", "energy_meV_per_magnetic_atom": -26}, {"order": "spins opposed in half of the Ce–Ce pairs at 3.63 Å, all at 4.05 Å and none at 7.09 Å", "energy_meV_per_magnetic_atom": -24}, {"order": "parallel spins", "energy_meV_per_magnetic_atom": 0}]}, "ground_state": {"method": "r²SCAN", "program": "dft", "energy_above_hull_meV_per_atom": 10}, "notes_on_the_results": {"notes": ["By their coarse meshes of k-points, the list's energies can be several meV off.", "Spins are opposed in 1/4 of the Ce–Ce pairs at 3.65 Å and in half at 4.03 Å. The spins form (110) layers 2.9 Å apart, two up and two down. The pairs that Te bridges at over 140° are Ce–Te–Ce at 7.05 Å (180°), half opposed.", "This is the lowest state found from 11 collinear starts. The list's distances and energies, per Ce, are from rougher runs with fewer k-points, on the structure relaxed from parallel spins. With the two compared states relaxed and with the full k-points, this state lies 32 meV per Ce below parallel spins. The list leaves out further states, from −16.7 up."]}}